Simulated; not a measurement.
{"formula": "TiW3", "space_group": "Fm-3m", "property": "dilute substitutional solute", "of": {"solute": "Te"}, "method": {"name": "r²SCAN supercell, relaxed in a fixed cell and corrected for its strain", "program": "dft", "known_error": "In pure non-magnetic metals, plain r²SCAN missed 22 measured heats of solution by 0.13 eV on average and up to 0.5, 32 changes of volume by 0.6 Å³ and up to 3.8, with transition metals' the worst, and 18 bindings with a vacancy by 0.07 eV and up to 0.2, and all three heats at saturation were 0.3 to 0.7 eV too high; no compound was checked."}, "notes": ["One atom of Te took the place of one of W or Ti in a supercell of 64 atoms that repeats every 10.9 Å, and the atoms were relaxed in the fixed cell. Each of three unlike sites was calculated.", "No site between the atoms was calculated. Each relaxation kept its starting symmetry, so a lower form with less would have been missed. Zero-point motion and the entropy of vibrations are left out.", "An element's sites are numbered in the order in which the structure lists them.", "The values leave out spin–orbit coupling."], "caution": "The crystal's structure or ground state is in some doubt; see the notes after the results.", "values": {"replaces": "W", "site": ["W", "8c", 0.25, 0.25, 0.25], "heat_of_solution_from_its_element_eV": 0.75, "chemical_potential_of_the_replaced_atom_for_that_heat_from_its_element_eV": -0.11, "heat_of_solution_at_saturation_eV": 2.53, "change_of_volume_Å3_per_solute_atom": 4.8, "strongest_binding_with_a_neighbouring_vacancy_that_is_not_rare_at_that_chemical_potential_eV": 0.57, "that_vacancy_is_of": "W"}, "structure": {"cell": {"a": 6.32}, "sites": [["Ti", "4a", 0, 0, 0], ["W", "4b", 0.5, 0.5, 0.5], ["W", "8c", 0.25, 0.25, 0.25]], "relaxed_in": "r²SCAN", "starting_structure": "an ordered model of a disordered alloy, made by putting other elements into a structure from the Materials Project or the Crystallography Open Database and relaxing it with the learned potential PET-OMat"}, "ground_state": {"method": "r²SCAN", "program": "dft", "energy_above_hull_meV_per_atom": 35, "magnetic_order": "none"}, "notes_on_the_results": {"notes": ["Its heat of solution on W2 is 0.75 eV, counted from trigonal Te (space group P3_121). That is for the growth of the host that favours the solute most, with a chemical potential, counted from the element at 0 K, of −0.11 eV for W, in equilibrium with elemental Ti. It would be 2.18 eV on W1 and 2.54 eV on Ti, in the growth that favours each. At saturation the heat on W2 is 2.53 eV, with chemical potentials, counted from the elements at 0 K, of −1.77 eV for Te and −0.11 eV for W, in equilibrium with solid TiW₄ from our own calculations and solid Ti₅Te₄ from the Materials Project. That heat depends on how stable solid TiW₄ really is, for which only a predicted structure was used. The higher that is, the less dissolves. The host lies 35 meV per atom above its competing phases, which set the chemical potentials. Its own atoms' are on average that much higher, and one element's may be several times that, which would shift the heats.", "Relaxing moves the nearest atoms: 4 Ti by 0.05 Å outwards on average; 10 W by 0.03 Å outwards on average. By the cell's stress and the host's bulk modulus, each atom of Te would swell the crystal by 4.8 Å³, or 30% of a mean atom's volume. For the fixed cell's strain, 0.01 eV has been taken off its energy there. No moment was put on the solute.", "Its binding energy with a vacancy of W2 at 3.16 Å is 0.57 eV, so they attract. There the Te, which is on W2, moves 0.02 Å towards the empty site. With other neighbours it is 1.30 eV for W1 at 2.74 Å and 0.82 eV for Ti at 2.74 Å. Each is counted from the solute and the vacancy in cells of their own, with every cell corrected for its strain. A lone vacancy takes 3.29 eV on W2, 3.75 eV on Ti and 5.26 eV on W1, in the growth for which the heat of solution is given. A kind that takes over 0.3 eV more than the cheapest is rare, and its binding doesn't count.", "The remaining notes are on the crystal's structure and ground state.", "Another structure of this formula, one built by analogy with a form of TiMo₃, in space group Immm, lies 12 meV per atom below the crystal."]}, "run_times": {"this_property": ["Choice of a supercell: 2 s on 16 vCPUs (Intel Xeon).", "r²SCAN single point, 3 runs (4 atoms, 3,456 k-points): 7 to 8 s each on 4 vCPUs (AMD EPYC), summing to 23 s.", "r²SCAN single point, 18 runs: from 34 s (64 atoms, 3×3×3 k-mesh, spin-polarised) to 4.7 min (63 atoms, 6×6×6 k-mesh) on 16 vCPUs (AMD EPYC), summing to 29 min.", "r²SCAN relaxation in a fixed cell, 18 runs (3×3×3 k-mesh): from 21 s (64 atoms, 3 steps) to 3.1 min (64 atoms, 4 steps) on 16 vCPUs, summing to 18 min.", "Together these used 13 vCPU-hours.", "Its runs, timed or not, include those on the perfect crystal, but not any shared ones behind its elements' energies and its competing phases."]}}